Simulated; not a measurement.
{"formula": "CaGdAgF6", "space_group": "P-6", "property": "relaxed structure and formation energy", "method": {"name": "r²SCAN", "program": "dft", "known_error": "On oxides and halides in our tests, it missed measured formation enthalpies by 0.07 eV per atom and volumes by 1% on average. Its competing phases and elements may have used any of our builds. Put on one zero, their energies agreed within 0.13 meV per atom in nine of ten, but about one magnetic run in fifty ended in another state."}, "notes": ["A learned potential took the relaxation's first steps, and DFT finished it. No distortion of lower symmetry was looked for, except any that an order of spins or orbitals brings, so the crystal may be unstable against one.", "The hull is built from a list of measured and predicted phases of these elements, in the same method. Most of those were relaxed by a learned potential and then loosely by DFT, which in a few left the potential's cell as it was.", "In our tests the cohesive energies of 22 transition metals missed by 0.4 eV per atom on average, and a compound carries its elements' errors in proportion.", "A label such as F1 counts that element's sites, in the structure's order.", "Our list of phases has no other structure of this formula, so none was compared.", "Its gap is called direct or indirect in the zone of the magnetic cell, which is twice as large as the crystal's primitive cell and folds its bands.", "The gap of a halide in r²SCAN is typically 25 to 35% too narrow, by our tests.", "r²SCAN can choose the wrong magnetic order, or give one to a crystal that really has none."], "caution": "Some of these results are doubtful; see the notes after them.", "structure": {"cell": {"a": 6.147, "c": 3.54}, "sites": [["Ag", "1a", 0, 0, 0], ["Ca", "1d", "1/3", "2/3", 0.5], ["Gd", "1e", "2/3", "1/3", 0], ["F", "3j", 0.0778, 0.4106, 0], ["F", "3k", 0.3941, 0.2976, 0.5]], "relaxed_in": "r²SCAN", "before_relaxation": {"source": "a calculated one, made by putting other elements into a structure from the Materials Project or the Crystallography Open Database and relaxing it with the learned potential PET-OMat", "space_group": "P3", "cell": {"a": 6.248, "c": 3.606}, "sites": [["Ag", "1a", 0, 0, 0], ["Ca", "1b", "1/3", "2/3", 0.3305], ["Gd", "1c", "2/3", "1/3", 0.8189], ["F", "3d", 0.0757, 0.6705, 0.8268], ["F", "3d", 0.4024, 0.0965, 0.3219]]}}, "values": {"formation_energy_eV_per_atom": -3.644, "energy_above_hull_meV_per_atom": 0, "cohesive_energy_eV_per_atom": 5.23, "band_gap_eV": 4.04, "gap_is_direct": true, "least_direct_gap_eV": 4.04, "density_g_per_cm3": 6.01, "volume_Å3_per_atom": 12.87, "magnetic_order": "antiferromagnetic", "kind_of_order_is_decided_in_this_method": false, "net_moment_μB_per_formula_unit": 0.0, "dimensions_of_bonding": 3, "is_polar": false, "nearest_neighbours_Å": {"Ag–F": 2.32, "Gd–F": 2.33, "Ca–F": 2.37}, "neighbours": {"Ag": "9 F (3 at 2.32 and 6 at 2.81 Å)", "Ca": "9 F (6 at 2.37 and 3 at 2.48 Å) [CaF₉ tricapped trigonal prism]", "Gd": "9 F (3 at 2.33 and 6 at 2.37 Å) [GdF₉ tricapped trigonal prism]", "F1": "1 Ag at 2.32 Å, 1 Gd at 2.33 Å and 2 Ca at 2.37 Å", "F2": "2 Gd at 2.37 Å, 1 Ca at 2.48 Å and 2 Ag at 2.81 Å"}, "shortest_distances_of_other_pairs_Å": {"Ag–Ag": 3.54, "Ca–Ca": 3.54, "Gd–Gd": 3.54, "Ag–Gd": 3.55, "Ag–Ca": 3.97, "Ca–Gd": 3.97}, "lowest_mixture_of_other_formulas": [{"formula": "GdAgF4", "space_group": "Pnma", "share_of_atoms": 0.667, "formation_energy_eV_per_atom": -3.333, "structure_is_by_analogy": true}, {"formula": "CaF2", "space_group": "Fm-3m", "share_of_atoms": 0.333, "formation_energy_eV_per_atom": -4.245, "structure_is_from": "the Materials Project"}], "energy_above_that_mixture_meV_per_atom": -7}, "notes_on_the_results": {"notes": ["The lowest orders that were compared lie within 1 meV per magnetic atom of each other, so in this method the crystal would order only below about 10 K, if at all, unless other pairs of spins couple more strongly.", "The crystal's relaxation moved far from the starting structure.", "The crystal's relaxation began in space group P3 with 9 atoms in the primitive cell, and ended within 0.03 Å of the higher symmetry of space group P-6.", "Through its 9 F, Ag shares faces with 2 Ag and 3 Gd, edges with 6 Ca, and corners with 6 Gd. Through its 9 F, Ca shares faces with 2 Ca, and edges with 6 Ag and 6 Gd. Through its 9 F, Gd shares faces with 3 Ag and 2 Gd, edges with 6 Ca, and corners with 6 Ag.", "The formation energy is relative to fcc Ag, fcc Ca, ferromagnetic hcp Gd and F₂ molecules.", "The relaxed crystal is itself among the listed phases, one from our own calculations.", "The magnetic order is undecided, since the lowest states are too close to rank with confidence."]}, "run_times": {"relaxation_and_ground_state": ["r²SCAN single point, 6 runs (spin-polarised): from 10 s (9 atoms, 112 k-points, light settings) to 1.9 min (36 atoms, 32 k-points, light settings) on 4 vCPUs (Intel Xeon), summing to 4.0 min.", "r²SCAN single point, 2 runs (18 atoms, spin-polarised, light settings): 18 s (64 k-points) and 31 s (56 k-points) on 16 vCPUs (Intel Xeon).", "r²SCAN relaxation, 3 runs (spin-polarised): from 17 s (9 atoms, 112 k-points, 9 steps) to 37 s (18 atoms, 4×4×4 k-mesh, 7 steps) on 4 vCPUs (AMD EPYC 9R45), summing to 77 s.", "r²SCAN relaxation, 2 runs (spin-polarised): 10 s (9 atoms, 112 k-points, 6 steps) and 20 s (18 atoms, 180 k-points, 2 steps) on 16 vCPUs (AMD EPYC).", "r²SCAN single point with band energies (18 atoms, 180 k-points, bands at 74 k-points, spin-polarised): 91 s on 4 vCPUs (Intel Xeon 6975P-C).", "r²SCAN single point with band energies (18 atoms, 180 k-points, bands at 4 k-points, spin-polarised): 9 s on 16 vCPUs (AMD EPYC).", "Together these used 51 vCPU-minutes."]}}